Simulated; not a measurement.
{"formula": "Nb2Ru5SnB2", "space_group": "P4/mbm", "property": "electric field gradients and quadrupole couplings", "method": {"name": "r²SCAN", "program": "dft", "known_error": "In our tests on 74 crystals, 83 quadrupole couplings of various elements lay typically 10% from the measured ones, and within 25% four times in five, though small ones can be far off."}, "notes": ["The gradients are for atoms at rest. Vzz is the tensor's principal value of largest size. A coupling is the size of eQVzz/h, for the isotope's tabulated quadrupole moment Q (Stone, IAEA, INDC(NDS)-0833, 2021). A site's number counts its element's sites in the structure's order.", "Spin–orbit coupling is left out, which can move the gradients at and beside Sn. In our tests it moved some heavy elements' by next to nothing, and Bi's in Bi₂Se₃ by over half."], "caution": "Some of these results are doubtful; see the notes after them.", "structure": {"cell": {"a": 9.43, "c": 3.008}, "sites": [["Nb", "4g", 0.1765, 0.6765, 0], ["Ru", "2c", 0, 0.5, 0.5], ["Ru", "8j", 0.0707, 0.2216, 0.5], ["Sn", "2a", 0, 0, 0], ["B", "4g", 0.3783, 0.8783, 0]], "relaxed_in": "r²SCAN", "starting_structure": "a calculated one from the Alexandria database"}, "values": {"sites": {"Nb": {"Vzz_1e21_V_per_m2": 4.93, "asymmetry": 0.81, "isotope": "93Nb", "quadrupole_coupling_size_MHz": 38.1, "highest_NQR_line_MHz": 6.0}, "Ru1": {"Vzz_1e21_V_per_m2": 5.74, "asymmetry": 0.3, "isotope": "101Ru", "quadrupole_coupling_size_MHz": 63.8, "highest_NQR_line_MHz": 18.8}, "Ru2": {"Vzz_1e21_V_per_m2": -1.21, "asymmetry": 0.45, "isotope": "101Ru", "quadrupole_coupling_size_MHz": 13.4, "highest_NQR_line_MHz": 3.88}, "Sn": {"Vzz_1e21_V_per_m2": 9.0, "asymmetry": 0.0}, "B": {"Vzz_1e21_V_per_m2": 0.23, "asymmetry": 0.29, "Vzz_axis": "at right angles to c", "isotope": "11B", "quadrupole_coupling_size_MHz": 0.23, "highest_NQR_line_MHz": 0.117}}}, "ground_state": {"method": "r²SCAN", "program": "dft", "energy_above_hull_meV_per_atom": 0, "magnetic_order": "none"}, "notes_on_the_results": {"notes": ["By Löwdin's projections, B's p orbital along the axis of Vzz holds 0.87 electrons, and the two across it 0.86 each on average. These counts move charge from anions to cations, so they compare only between sites with like neighbours, and to about 0.03 electron. In our tests an imbalance of under 0.2 electron followed the gradient poorly.", "At Nb, Ru1, Ru2 and Sn, a coarser mesh of k-points may change the gradient by up to a quarter, or by 0.04 × 10²¹ V/m² where it is small.", "Where the asymmetry is near 1, Vzz's sign and axis say little."]}, "run_times": {"this_property": ["r²SCAN single point with electric field gradients, 2 runs (20 atoms): 16 s (324 k-points) and 19 s (700 k-points) on 16 vCPUs (AMD EPYC).", "r²SCAN single point (20 atoms, 324 k-points): 19 s on 16 vCPUs (AMD EPYC).", "Together these used 14 vCPU-minutes."]}}